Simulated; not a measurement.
{"formula": "CaIn2Ge", "space_group": "P4/mmm", "property": "electric field gradients and quadrupole couplings", "method": {"name": "r²SCAN", "program": "dft", "known_error": "In our tests on 74 crystals, 83 quadrupole couplings of various elements lay typically 10% from the measured ones, and within 25% four times in five, though small ones can be far off."}, "notes": ["The gradients are for atoms at rest. Vzz is the tensor's principal value of largest size. A coupling is the size of eQVzz/h, for the isotope's tabulated quadrupole moment Q (Stone, IAEA, INDC(NDS)-0833, 2021).", "Spin–orbit coupling is left out, which can move the gradients at and beside In. In our tests it moved some heavy elements' by next to nothing, and Bi's in Bi₂Se₃ by over half."], "caution": "Some of these results are doubtful; see the notes after them.", "values": {"sites": {"Ca": {"Vzz_1e21_V_per_m2": 1.19, "asymmetry": 0.0, "isotope": "43Ca", "quadrupole_coupling_size_MHz": 1.17, "highest_NQR_line_MHz": 0.252}, "In": {"Vzz_1e21_V_per_m2": -5.03, "asymmetry": 0.52, "Vzz_axis": "at right angles to c", "isotope": "115In", "quadrupole_coupling_size_MHz": 93.9, "highest_NQR_line_MHz": 15.3}, "Ge": {"Vzz_1e21_V_per_m2": 13.3, "asymmetry": 0.0, "isotope": "73Ge", "quadrupole_coupling_size_MHz": 63.1, "highest_NQR_line_MHz": 10.5}}}, "structure": {"cell": {"a": 4.422, "c": 4.874}, "sites": [["Ca", "1a", 0, 0, 0], ["In", "2e", 0, 0.5, 0.5], ["Ge", "1c", 0.5, 0.5, 0]], "relaxed_in": "r²SCAN", "starting_structure": "a calculated one from the Alexandria database"}, "ground_state": {"method": "r²SCAN", "program": "dft", "energy_above_hull_meV_per_atom": 118, "magnetic_order": "none"}, "notes_on_the_results": {"notes": ["By Löwdin's projections, In's p orbital along the axis of Vzz holds 0.70 electrons, and the two across it 0.62 each on average. These counts move charge from anions to cations, so they compare only between sites with like neighbours, and to about 0.03 electron. In our tests an imbalance of under 0.2 electron followed the gradient poorly.", "At Ca and Ge, a coarser mesh of k-points may change the gradient by up to a quarter, or by 0.04 × 10²¹ V/m² where it is small."]}, "run_times": {"this_property": ["r²SCAN single point with electric field gradients (4 atoms, 10,368 k-points): 18 s on 16 vCPUs (AMD EPYC).", "r²SCAN single point with electric field gradients (4 atoms, 4,056 k-points): 26 s on 4 vCPUs (AMD EPYC).", "r²SCAN single point (4 atoms, 2,178 k-points): 18 s on 4 vCPUs (AMD EPYC).", "Together these used 7.7 vCPU-minutes."]}}